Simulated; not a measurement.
{"fragment": "Al(dmap)(CH3)2", "formula": "AlC7H18NO", "covered_by": "dmap*, 4 in the cell, or 2.4 a nm²", "abbreviations": {"dmap": "1-dimethylamino-2-propoxide, C5H12NO"}, "face": "NiAl(110)", "about": "Part of a network of reactions for the thermal atomic layer deposition of NiAl on itself. The slab was cut from the crystal at rev-vdW-DF2's lattice (a = 2.881 Å), and is 6.2 Å thick, with its lowest 50% of atoms held and Al and Ni outermost. In rev-vdW-DF2 it had the lowest surface energy of 8 endings of 5 low-index faces that aren't polar, each in its smallest cell, at chemical potentials midway between those of the film's equilibria with its two neighbouring solids. In rev-vdW-DF2's tests of this slab with Cl, CO and an adatom, a finer k-mesh than the energies' moved an energy of adsorption by up to 0.02 eV (1.2%), a wider cell (where the site was the same) by 0.01 eV (1.1%), and more held layers by 0.04 eV (2.9%), where the percentages are of those energies' mean size.", "method": "Plane-wave PAW DFT in our DFT code. rev-vdW-DF2 made the structures and vibrations, from starts that learned potentials proposed, and r²SCAN+rVV10, optB88-vdW and RPBE are single points on those structures. optB88-vdW is close kin to rev-vdW-DF2, so their agreement shows little. RPBE has no dispersion, so it binds large fragments too weakly, to the slab and to each other. A star marks what is adsorbed. Energies are electronic, with no zero-point energy unless they say so. PET-MAD ran with D3 dispersion. The slab is Al56Ni56, with its lowest 56 atoms held, in a cell of 1.64 nm² by 30 Å, with a dipole correction. Its k-mesh is 2×2 shifted for structures and 3×3 for energies, which are extrapolated from a Gaussian smearing of 0.2 eV. Each energy had a search for lower electronic states. rev-vdW-DF2's also tested for a magnet, and the other methods have spin only where it found one. In a bond or a structure the slab's atoms are marked (s) and the layer's (l), and z is from the slab's highest atom under the layer alone. Atoms count as bonded within 1.22 times the sum of their covalent radii plus 0.1 Å, and hollows of different stacking aren't told apart. Wavenumbers are with the slab held still, so by the reduced mass the stretch of a bond to one of its atoms is too low, by up to about half where that atom is much the lighter. The layer is held still too, so the stretch of a heavy atom's bond to one of its light atoms can be several times too low. The layer's copies are spectators, and whatever the equation names is added to them. Every structure has that same count, which stay whole on the slab but are arranged anew, and its energy is taken against the layer alone, as its own search arranged it, which needn't be the lowest way. What is added can squeeze the spectators into the rest of a small cell, which can cost more than on a wide face at this coverage. Only a metal atom that is added, bare or in a complex, may bond to spectators, and not if one of its ligands is their like. Any other bond to one counts as another species, and so as another step. Whether such a layer would form, or last at a process's temperature, isn't tested here.", "the_layer_alone_in_rev-vdW-DF2": {"copies_by_their_bonds": {"N to 1 Al; O to 1 Al and 1 Ni": 2, "N to 1 Al; O to 1 Al": 1, "O to 2 Al": 1}}, "known_errors": ["Against 9 binding energies of H, O and small molecules on Ru, Rh and Ir, derived from measurements, the mean absolute error was 0.33 eV (29% of the mean size) in rev-vdW-DF2, 0.49 (43%) in r²SCAN+rVV10, 0.33 (29%) in optB88-vdW and 0.29 (25%) in RPBE. In rev-vdW-DF2, all of them were too strong. RPBE's error is mostly that of NH₃ and two alkanes, which it binds too weakly or not at all. In rev-vdW-DF2, 7 differences between them of over 0.2 eV (0.61 on average) were 25% off, and 100% had the right sign. So rev-vdW-DF2 missed our pass mark (0.2 eV and 25%, with differences under 50% off and 85% right in sign). Trends between faces are barely tested. No measured case had a halogen, a precursor or a large ligand, or was on Mo or a compound.", "In all 26 whole reactions that were checked against tabulated enthalpies (of metal halides, carbonyls and RuO₄), all four methods put the way from the gaseous precursor to the film too far uphill, by a mean 1.6 to 1.9 eV a molecule (47% to 57% of the mean size). Their spread doesn't show this error, and how it's shared among the steps is unknown.", "That check is of clean faces. Among spectators only two values were checked, water's binding among O on Ru and CO's barrier to burning among O on Rh (with 0.44 of a layer, against the measured 0.5), and the mean absolute error was 0.18 eV (20% of the mean size) in rev-vdW-DF2, 0.33 (37%) in r²SCAN+rVV10, 0.18 (21%) in optB88-vdW and 0.27 (30%) in RPBE. These are too few for a pass.", "A lower arrangement may exist. A fragment that is no step's reactant has seldom had such a start.", "Of 161 random states and tops on covered faces, a search twice as long from another seed found one lower by over 0.1 eV for 29 (18%), by 1.12 eV at most, and only a higher one for 25. It found one for 1 of the 2 that had none.", "In 14 random cases with no spin in the narrower cells, VASP's r²SCAN+rVV10 gave the saddles' heights over their two ends within 0.008 eV of this program's on average (1.0% of their mean size), and 0.04 eV at worst."], "search": "The learned potential PET-MAD relaxed 70 starts, and then 48 changes to the lowest. Some were set aside, as it broke up (5 starts); a spectator broke up (2 starts); two spectators came within bonding distance (2 starts); one of the slab's atoms left its site (1 start); it bonded to a spectator (1 start). Another learned potential relaxed the lowest again. DFT relaxed 4 of the proposed structures.", "reaction": "Al(dmap)(CH3)2(g) → Al(dmap)(CH3)2*", "its_energy_eV": {"covered": {"rev-vdW-DF2": -0.53, "r²SCAN+rVV10": -0.57, "optB88-vdW": -0.75, "RPBE": 0.29, "range": "1.04 eV, 194% of their mean size (0.22 eV without RPBE)", "signs": "differ, but only by RPBE's"}, "clean": {"rev-vdW-DF2": -1.43, "r²SCAN+rVV10": -1.53, "optB88-vdW": -1.56, "RPBE": 0.23}}, "rise_from_the_clean_face_eV": {"rev-vdW-DF2": 0.9, "r²SCAN+rVV10": 0.97, "optB88-vdW": 0.81, "RPBE": 0.06, "range": "0.91 eV, 133% of their mean size (0.16 eV without RPBE)", "signs": "agree"}, "in_rev-vdW-DF2": {"bonded": "it lies clear of the slab", "bonded_on_the_clean_face": "Al to 2 Al and 1 Ni; O to 1 Al; N to 1 Al", "bonds_to_the_slab_Å": "none, and the nearest contact is 5.29 Å", "own_bonds_Å": {"Al1–C2": 1.97, "Al1–C6": 1.98, "C10–C14": 1.52, "Al1–O16": 1.77, "C14–O16": 1.41, "C14–C17": 1.54, "Al1–N20": 2.09, "C17–N20": 1.49, "N20–C21": 1.48, "N20–C25": 1.48}, "bader_charge_e": -0.01, "bader_charges_e": {"Al1": 2.37, "C2": -0.69, "C6": -0.69, "C10": 0.02, "C14": 0.57, "O16": -1.32, "C17": 0.27, "N20": -1.1, "C21": 0.29, "C25": 0.31}, "work_function_eV": {"the_layer_alone": 2.76, "with_it": 2.57}, "wavenumbers_cm-1": "26 37 43 48 55 69 83 114 136 142 148 158 171 181 214 240 247 265 277 300 313 382 411 474 481 525 561 568 588 641 673 678 733 822 843 904 929 980 1010 1066 1081 1084 1117 1164 1173 1183 1189 1231 1257 1300 1331 1343 1351 1392 1401 1406 1409 1413 1416 1427 1433 1436 1445 1448 1455 1458 2831 2911 2915 2918 2921 2927 2935 2971 2978 2979 2983 3003 3004 3006 3015 3018 3048 3057", "to_the_nearest_spectators_Å": ["H23–H(l) 2.13", "H24–H(l) 2.32", "H12–H(l) 2.50"], "structure_Å": "Al1 0.00 0.00 6.81; C2 -1.24 1.00 5.65; H3 -1.23 0.66 4.60; H4 -2.28 0.95 6.00; H5 -0.97 2.07 5.64; C6 0.12 0.58 8.70; H7 0.71 -0.09 9.34; H8 0.61 1.57 8.75; H9 -0.87 0.71 9.17; C10 3.27 -2.03 6.76; H11 3.55 -3.08 6.89; H12 3.99 -1.55 6.08; H13 3.34 -1.52 7.74; C14 1.86 -1.88 6.20; H15 1.83 -2.39 5.21; O16 1.51 -0.53 6.04; C17 0.85 -2.58 7.14; H18 1.11 -2.35 8.18; H19 0.84 -3.68 7.00; N20 -0.52 -2.02 6.90; C21 -1.07 -2.51 5.62; H22 -1.17 -3.61 5.64; H23 -0.41 -2.23 4.79; H24 -2.06 -2.06 5.45; C25 -1.43 -2.38 8.00; H26 -2.41 -1.92 7.83; H27 -1.56 -3.48 8.06; H28 -1.03 -2.01 8.95; H(l) 0.78 -0.84 3.69; H(l) -3.16 -0.65 3.96; H(l) 4.44 -3.46 4.53"}, "notes": ["Al(dmap)(CH3)2* is bound differently on the clean face (Al to 2 Al and 1 Ni; O to 1 Al; N to 1 Al), so the two faces' values are of unlike states."], "run_times": ["a search for a fragment's layers with the learned potential PET-MAD (283 atoms): 6,608 s on 16 vCPUs (AMD EPYC).", "anneals by molecular dynamics, and relaxations with a learned potential, and not DFT (188 atoms): 114 s on one shared H100.", "relaxations with a learned potential, and not DFT, 2 runs (188 to 216 atoms): 2 to 3 s each on one shared H100.", "rev-vdW-DF2 relaxation of a slab in our DFT code, 8 runs (188 to 216 atoms): 220 to 1,295 s each on 16 vCPUs (AMD EPYC, Intel Xeon).", "rev-vdW-DF2 single point on a slab in our DFT code, with a search for lower electronic states, 2 runs (188 atoms): 58 to 491 s each on 16 vCPUs (AMD EPYC).", "a search for a fragment's poses with the learned potential PET-MAD (140 atoms): 1,595 s on 16 vCPUs (AMD EPYC).", "a search for a fragment's poses among spectators with the learned potential PET-MAD (216 atoms): 1,773 s on 16 vCPUs (AMD EPYC).", "a run of our DFT code that needed more memory (188 atoms): 411 s on 16 vCPUs (AMD EPYC).", "rev-vdW-DF2 single point on a slab in our DFT code, with a search for lower electronic states, 2 runs (188 to 216 atoms): 337 to 356 s each on 32 vCPUs (AMD EPYC).", "r²SCAN+rVV10 single point on a slab in our DFT code, with a search for lower electronic states (188 atoms): 571 s on 16 vCPUs (Intel Xeon).", "optB88-vdW single point on a slab in our DFT code, with a search for lower electronic states (188 atoms): 202 s on 16 vCPUs (Intel Xeon).", "RPBE single point on a slab in our DFT code, with a search for lower electronic states (188 atoms): 220 s on 16 vCPUs (Intel Xeon).", "rev-vdW-DF2 force constants of an adsorbate by finite differences in our DFT code, 5 runs (216 atoms): 1,234 to 3,021 s each on 16 vCPUs (AMD EPYC, Intel Xeon).", "r²SCAN+rVV10 single point on a slab in our DFT code, with a search for lower electronic states (216 atoms): 238 s on 32 vCPUs (AMD EPYC).", "optB88-vdW single point on a slab in our DFT code, with a search for lower electronic states (216 atoms): 72 s on 32 vCPUs (AMD EPYC).", "RPBE single point on a slab in our DFT code, with a search for lower electronic states (216 atoms): 53 s on 32 vCPUs (AMD EPYC)."]}